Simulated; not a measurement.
{"series": "Core levels after adsorption of the methylsilanes on bare monoclinic ZrO₂(-111)", "what_changes": "the number of methyl groups", "about": "These values are gathered from the members' own records, and the series may have further members that aren't given here. A pair of members is compared in the methods that have both. The methods disagree on it if two put it in opposite orders, each by more than any stated margin, and it's otherwise too close to tell if one is within that margin. Signs are counted likewise. A percentage is null where the mean size is within the margin. Agreement between methods doesn't show that they're right.", "quantities": [{"quantity": "Si 2p3/2 binding energy from the clean face's vacuum level, in eV", "methods_and_checks": ["Plane-wave PAW DFT in VASP 6.6.1, as the difference of total energies with and without a core hole, corrected on a surface for the hole's periodic images. Each functional takes the same structure, which r²SCAN+rVV10 in our DFT code relaxed, mostly from a learned potential's proposal. Each element's binding energies are tied to one measured line, so the functionals' agreement on their size shows little, and it's their changes between members that test them. The runs have a frozen core, and on our test molecules r²SCAN's 2p shifts of Al, Si, P and S were on average 6 to 7% larger than all-electron PySCF's, by up to 0.6 eV, and some metals' were off by as large a share or more. A small shift whose initial- and final-state parts nearly cancel can be off by a larger one. A member with unlike atoms of an element gives the sort that its note names. Unless the quantity names an element, that atom can be of another element from one member to the next, as the one that binds comes first. Outside metals each face has its own zero, its vacuum level, so a change of binding energy between faces includes that of their potentials, and spectra wouldn't show it as it stands. Members can differ in their site and coverage, and their own records have the known errors."], "members": [{"member": "SiH4", "note": "2p3/2 of Si in SiH4, bonded to 4 H, and to O of the surface; its sort is unchecked against measurements", "r²SCAN": 105.56, "HSE06": 105.64, "PBEsol": 105.49}, {"member": "SiHMe3", "note": "2p3/2 of Si in SiHMe3, bonded to H and 3 C; its sort is unchecked against measurements", "r²SCAN": 105.9, "HSE06": 105.96, "PBEsol": 105.85}], "agreement": {"margin": 0.1, "all methods": {"on_each_member's_sign": {"agree": 2, "disagree": 0}, "on_each_pair's_order": {"agree": 1, "disagree": 0}}, "HSE06 against r²SCAN": {"on_each_member's_sign": {"agree": 2, "disagree": 0}, "on_each_pair's_order": {"agree": 1, "disagree": 0}, "mean_difference": 0.07, "mean_absolute_difference_as_percent_of_the_mean_size": 0.1, "mean_absolute_difference_in_changes_between_members_as_percent_of_their_mean_size": 5.9}, "PBEsol against r²SCAN": {"on_each_member's_sign": {"agree": 2, "disagree": 0}, "on_each_pair's_order": {"agree": 1, "disagree": 0}, "mean_difference": -0.06, "mean_absolute_difference_as_percent_of_the_mean_size": 0.1, "mean_absolute_difference_in_changes_between_members_as_percent_of_their_mean_size": 5.9}}}, {"quantity": "shift of the named atom's line from the free molecule's, in eV", "methods_and_checks": ["Plane-wave PAW DFT in VASP 6.6.1, as the difference of total energies with and without a core hole, corrected on a surface for the hole's periodic images. Each functional takes the same structure, which r²SCAN+rVV10 in our DFT code relaxed, mostly from a learned potential's proposal. Each element's binding energies are tied to one measured line, so the functionals' agreement on their size shows little, and it's their changes between members that test them. The runs have a frozen core, and on our test molecules r²SCAN's 2p shifts of Al, Si, P and S were on average 6 to 7% larger than all-electron PySCF's, by up to 0.6 eV, and some metals' were off by as large a share or more. A small shift whose initial- and final-state parts nearly cancel can be off by a larger one. A member with unlike atoms of an element gives the sort that its note names. Unless the quantity names an element, that atom can be of another element from one member to the next, as the one that binds comes first. Outside metals each face has its own zero, its vacuum level, so a change of binding energy between faces includes that of their potentials, and spectra wouldn't show it as it stands. Members can differ in their site and coverage, and their own records have the known errors."], "members": [{"member": "SiH4", "note": "2p3/2 of Si in SiH4, bonded to 4 H, and to O of the surface; counted from free SiH4's Si bonded to 4 H; its sort is unchecked against measurements", "r²SCAN": -1.54, "HSE06": -1.46, "PBEsol": -1.61}, {"member": "SiHMe3", "note": "2p3/2 of Si in SiHMe3, bonded to H and 3 C; counted from free SiHMe3's Si bonded to H and 3 C; its sort is unchecked against measurements", "r²SCAN": -0.07, "HSE06": -0.03, "PBEsol": -0.14}], "agreement": {"margin": 0.1, "all methods": {"on_each_member's_sign": {"agree": 1, "disagree": 0, "too_close_to_tell": 1}, "on_each_pair's_order": {"agree": 1, "disagree": 0}}, "HSE06 against r²SCAN": {"on_each_member's_sign": {"agree": 1, "disagree": 0, "too_close_to_tell": 1}, "on_each_pair's_order": {"agree": 1, "disagree": 0}, "mean_difference": 0.06, "mean_absolute_difference_as_percent_of_the_mean_size": 7.5, "mean_absolute_difference_in_changes_between_members_as_percent_of_their_mean_size": 2.7}, "PBEsol against r²SCAN": {"on_each_member's_sign": {"agree": 1, "disagree": 0, "too_close_to_tell": 1}, "on_each_pair's_order": {"agree": 1, "disagree": 0}, "mean_difference": -0.07, "mean_absolute_difference_as_percent_of_the_mean_size": 8.7, "mean_absolute_difference_in_changes_between_members_as_percent_of_their_mean_size": 0.0}}}, {"quantity": "shift from the substrate's own line, of a surface atom that the species has changed, in eV", "methods_and_checks": ["Plane-wave PAW DFT in VASP 6.6.1, as the difference of total energies with and without a core hole, corrected on a surface for the hole's periodic images. Each functional takes the same structure, which r²SCAN+rVV10 in our DFT code relaxed, mostly from a learned potential's proposal. Each element's binding energies are tied to one measured line, so the functionals' agreement on their size shows little, and it's their changes between members that test them. The runs have a frozen core, and on our test molecules r²SCAN's 2p shifts of Al, Si, P and S were on average 6 to 7% larger than all-electron PySCF's, by up to 0.6 eV, and some metals' were off by as large a share or more. A small shift whose initial- and final-state parts nearly cancel can be off by a larger one. A member with unlike atoms of an element gives the sort that its note names. Unless the quantity names an element, that atom can be of another element from one member to the next, as the one that binds comes first. Outside metals each face has its own zero, its vacuum level, so a change of binding energy between faces includes that of their potentials, and spectra wouldn't show it as it stands. Members can differ in their site and coverage, and their own records have the known errors."], "members": [{"member": "SiH4", "note": "1s of surface O bonded to 2 Zr, and to Si of the species; its sort is unchecked against measurements", "r²SCAN": -0.05, "HSE06": -0.09, "PBEsol": -0.07}, {"member": "SiHMe3", "note": "3d5/2 of surface Zr bonded to 6 O and H; its sort is unchecked against measurements", "r²SCAN": -0.01, "HSE06": 0.0, "PBEsol": -0.02}], "agreement": {"margin": 0.1, "all methods": {"on_each_member's_sign": {"agree": 0, "disagree": 0, "too_close_to_tell": 2}, "on_each_pair's_order": {"agree": 0, "disagree": 0, "too_close_to_tell": 1}}, "HSE06 against r²SCAN": {"on_each_member's_sign": {"agree": 0, "disagree": 0, "too_close_to_tell": 2}, "on_each_pair's_order": {"agree": 0, "disagree": 0, "too_close_to_tell": 1}, "mean_difference": -0.015, "mean_absolute_difference_as_percent_of_the_mean_size": null, "mean_absolute_difference_in_changes_between_members_as_percent_of_their_mean_size": null}, "PBEsol against r²SCAN": {"on_each_member's_sign": {"agree": 0, "disagree": 0, "too_close_to_tell": 2}, "on_each_pair's_order": {"agree": 0, "disagree": 0, "too_close_to_tell": 1}, "mean_difference": -0.015, "mean_absolute_difference_as_percent_of_the_mean_size": null, "mean_absolute_difference_in_changes_between_members_as_percent_of_their_mean_size": null}}}]}